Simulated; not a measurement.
{"formula": "ZnNi(CN)4", "space_group": "P4_2/mcm", "property": "Seebeck coefficient against doping and temperature", "of": {"carriers": "holes"}, "method": {"name": "Boltzmann equation at a constant relaxation time, on r²SCAN's bands with spin–orbit coupling", "program": "The DFT code and BoltzTraP2 26.3.1", "known_error": "In our only tests with gaps over 1 eV in r²SCAN, on three oxides and TiCoSb, whose gaps reach 2.2 eV, it fell short of all 14 measured coefficients, typically by a third. Our checks add no k-points between the lines that a note describes, so a value can occasionally be off by several times what they show, above all where many bands cross near an edge, as in a supercell."}, "notes": ["Each mass is that of one parabolic band with as many holes and the same conductivity or Seebeck coefficient.", "While one sign of carrier conducts, the coefficient depends on how the relaxation time changes with energy, and not on its length. The second set of values has scattering in proportion to the density of states, which in doped crystals missed measurements by more, nearly always falling short, and sometimes had the wrong sign.", "Doping only moves the Fermi level in the static crystal's bands, which is crude at 10²¹ per cm³. Phonon drag and polarons are left out, and whether the crystal can be so doped or so heated isn't calculated.", "The remaining notes are on the crystal's structure and ground state.", "The gap in r²SCAN is typically 20 to 30% too narrow, by our tests."], "caution": "Some of these results are doubtful; see the notes after them.", "values": {"net_doping_per_cm3": [1e+18, 1e+19, 1e+20, 1e+21], "seebeck_coefficient_microvolt_per_K": {"300 K": [805, 606, 408, 204], "600 K": [810, 611, 412, 207], "900 K": [809, 611, 412, 206]}, "seebeck_coefficient_with_scattering_by_density_of_states_microvolt_per_K": {"300 K": [806, 608, 410, 210], "600 K": [817, 619, 420, 216], "900 K": [816, 617, 418, 214]}, "seebeck_coefficient_by_axis_microvolt_per_K": {"a": {"300 K": [805, 607, 408, 205], "600 K": [809, 611, 412, 207], "900 K": [809, 610, 411, 206]}, "c": {"300 K": [787, 588, 390, 197], "600 K": [820, 621, 422, 220], "900 K": [822, 623, 424, 220]}}, "conductivity_over_relaxation_time_1e18_per_ohm_m_s": {"300 K": [0.00054, 0.0054, 0.053, 0.5], "600 K": [0.00031, 0.0031, 0.031, 0.29], "900 K": [0.00022, 0.0022, 0.022, 0.2]}, "conductivity_over_relaxation_time_by_axis_1e18_per_ohm_m_s": {"a": {"300 K": [0.00079, 0.0079, 0.079, 0.73], "600 K": [0.00046, 0.0046, 0.046, 0.43], "900 K": [0.00032, 0.0032, 0.032, 0.3]}, "c": {"300 K": [2.7e-05, 0.00027, 0.0026, 0.023], "600 K": [1.6e-05, 0.00016, 0.0015, 0.014], "900 K": [1.2e-05, 0.00012, 0.0011, 0.011]}}, "fermi_level_below_the_valence_band_top_eV": {"300 K": [-0.2, -0.15, -0.09, -0.02], "600 K": [-0.44, -0.32, -0.2, -0.08], "900 K": [-0.68, -0.5, -0.32, -0.14]}, "conductivity_mass_in_electron_masses": {"300 K": [53, 53, 53, 57], "600 K": [90, 90, 91, 98], "900 K": [130, 130, 130, 140]}, "seebeck_mass_in_electron_masses": {"300 K": [11, 11, 11, 10], "600 K": [5.8, 5.8, 5.7, 5.1], "900 K": [3.8, 3.8, 3.8, 3.4]}, "highest_power_factor_over_relaxation_time_1e10_W_per_m_K2_s": {"300 K": 2.1, "600 K": 1.2, "900 K": 0.86}, "doping_at_that_power_factor_per_cm3": {"300 K": 1e+21, "600 K": 1e+21, "900 K": 1e+21}, "seebeck_coefficient_at_that_power_factor_microvolt_per_K": {"300 K": 204, "600 K": 207, "900 K": 206}, "gap_of_these_bands_eV": 3.41}, "structure": {"cell": {"a": 5.231, "c": 12.982}, "sites": [["Zn", "2b", 0, 0, 0.25], ["Ni", "2c", 0.5, 0.5, 0], ["C", "8o", 0.3242, 0.3242, 0.0989], ["N", "8o", 0.2108, 0.2108, 0.1603]], "relaxed_in": "r²SCAN", "starting_structure": "a calculated one from the Open Quantum Materials Database"}, "ground_state": {"method": "r²SCAN", "program": "dft", "energy_above_hull_meV_per_atom": 239, "magnetic_order": "none"}, "notes_on_the_results": {"notes": ["The holes are so heavy that they may hop rather than move in bands, which the calculation assumes.", "The bands have a gap of 3.41 eV, against a gap of 3.43 eV without spin–orbit coupling.", "The sums count the calculated bands' states within 1.2 eV of the band edges, with BoltzTraP2's limit on the Fermi function's argument (fd._FD_XMAX) set to 60. For the second set, our script finds the mean squared velocity at each energy in bins of 0.005 meV, on up to eight randomly shifted k-meshes.", "BoltzTraP2 interpolated the bands from 171 k-points that symmetry leaves distinct, and misses further points near the edges by about 1 meV. The crystal's lattice planes lie up to 13.0 Å apart, so each k-point near a band edge was put on a line of 16 across the zone, at right angles to those planes. As a check, the sums were repeated with lines of half as many, and with a Fourier series that is smoother from one line to the next, each time with other random shifts. That changes the given tables of Seebeck coefficients and conductivities by 5% or less, with a coefficient's size taken as at least 86 μV/K and at most 500.", "The values without an axis are for grains of all orientations side by side. It can conduct under 5% as well along c as it does at best, so the coefficient there is of little use.", "The highest power factor is sought among the dopings of 10¹⁷ to 10²¹ per cm³ that give the coefficient the carriers' own sign, and leave the Fermi level within 0.5 eV of the gap. At 300, 600 and 900 K it is still rising at one of those limits."]}, "run_times": {"this_property": ["r²SCAN+SOC single point with band energies, 2 runs (20 atoms, 32 k-points): 13 s (bands at 18 k-points) and 27 s (bands at 57 k-points) on 16 vCPUs (AMD EPYC).", "r²SCAN+SOC single point with band energies (20 atoms, 32 k-points, bands at 142 k-points): 64 s on 16 vCPUs (Intel Xeon).", "BoltzTraP2, band interpolation and Boltzmann transport, 3 runs (20 atoms, 11 bands): from 12 s (95 irreducible k-points) to 15 s (171 irreducible k-points) on 4 vCPUs (Intel Xeon), summing to 40 s.", "Together these used 30 vCPU-minutes."]}}